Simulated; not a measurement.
{"formula": "SrZrNbIr2", "space_group": "I-4m2", "property": "electric field gradients and quadrupole couplings", "method": {"name": "r²SCAN", "program": "dft", "known_error": "These runs use's own PAW data, which differ from the ground state's."}, "notes": ["The gradients are for atoms at rest. Vzz is the tensor's principal value of largest size. A coupling is the size of eQVzz/h, for the isotope's tabulated quadrupole moment Q (Stone, IAEA, INDC(NDS)-0833, 2021).", "Spin–orbit coupling is left out, which can move the gradients at and beside Ir. In our tests it moved some heavy elements' by next to nothing, and Bi's in Bi₂Se₃ by over half."], "caution": "Some of these results are doubtful; see the notes after them.", "structure": {"cell": {"a": 4.543, "c": 10.714}, "sites": [["Sr", "2a", 0, 0, 0], ["Zr", "2c", 0, 0.5, 0.25], ["Nb", "2d", 0, 0.5, 0.75], ["Ir", "4e", 0, 0, 0.3769]], "relaxed_in": "r²SCAN", "starting_structure": "a calculated one from the Alexandria database"}, "values": {"sites": {"Sr": {"Vzz_1e21_V_per_m2": 4.79, "asymmetry": 0.0, "isotope": "87Sr", "quadrupole_coupling_size_MHz": 35.3, "highest_NQR_line_MHz": 5.89}, "Zr": {"Vzz_1e21_V_per_m2": 12.7, "asymmetry": 0.0, "isotope": "91Zr", "quadrupole_coupling_size_MHz": 53.9, "highest_NQR_line_MHz": 16.2}, "Nb": {"Vzz_1e21_V_per_m2": 9.1, "asymmetry": 0.0, "isotope": "93Nb", "quadrupole_coupling_size_MHz": 70.4, "highest_NQR_line_MHz": 11.7}, "Ir": {"Vzz_1e21_V_per_m2": -24.8, "asymmetry": 0.34, "Vzz_axis": "along c (towards a neighbouring Ir)", "isotope": "191Ir", "quadrupole_coupling_size_MHz": 490, "highest_NQR_line_MHz": 250}}}, "ground_state": {"method": "r²SCAN", "program": "dft", "energy_above_hull_meV_per_atom": 14, "magnetic_order": "none"}, "notes_on_the_results": {"notes": ["By Löwdin's projections in the DFT code, Ir's d orbitals hold 7.94 electrons, and dxy + dx²−y² − (dxz + dyz)/2 − dz² is 0.00, with z along the axis of Vzz. These counts move charge from anions to cations, so they compare only between sites with like neighbours, and to about 0.03 electron. A positive imbalance makes Vzz more positive, but uneven p orbitals, which aren't counted, often outweigh it.", "The gradient at Ir is less sure than the known error says.", "At Sr, Zr and Nb, a coarser mesh of k-points may change the gradient by up to a quarter, or by 0.04 × 10²¹ V/m² where it is small."]}, "run_times": {"this_property": ["r²SCAN single point with electric field gradients (5 atoms, 3,888 k-points): 2.1 min on 4 vCPUs (Intel Xeon).", "r²SCAN single point with electric field gradients on a coarser k-mesh as a check (5 atoms, 1,600 k-points): 30 s on 4 vCPUs (Intel Xeon).", "r²SCAN single point (5 atoms, 864 k-points): 22 s on 4 vCPUs (AMD EPYC).", "Together these used 12 vCPU-minutes."]}}